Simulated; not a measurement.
{"material": "YIn₃ on BeTe(001)", "family": "metallic compounds on III–V and II–VI semiconductors", "design": {"semiconductor": "BeTe", "face": "(001)", "contact": "YIn3"}, "name": "YIn₃ on BeTe(001)", "semiconductor": "BeTe", "semiconductor_face": "(001)", "contact": "YIn3", "contact_structure": "relaxed from COD 1539399", "contact_space_group": "Pm-3m", "spin": "none, so any magnetic order is left out", "terminating_element": null, "segregated_element": null, "method": "Periodic cells of alternating semiconductor and contact, each with two interfaces and its own orientation of the contact, which takes the strain. The learned potential PET-MAD chose each cell's endings and arrangement. Our DFT code then relaxed all but the semiconductor's middle in r²SCAN (PAW, 480 eV). A barrier joins r²SCAN's Fermi level to the bulk's HSE06 band edges through the electrostatic potential in that middle, with spin–orbit coupling in the valence edge. It and the interface energy are means of the cell's two interfaces. The interface energy is against the bulk semiconductor and the strained contact, whose strain energy is the learned potential's, at the chemical potentials given, and against the pure element for any added atoms. A relaxation has settled once its forces are under 0.12 eV/Å and the next step promises under 0.03 eV, or once they are under 0.35 eV/Å and two steps have gained under 0.03 eV.", "check_against_measurements": {"summary": "This method failed its comparison with measurements on such contacts. Against 47 published barriers of cleanly laid contacts on III–V crystals, nearly all pure metals and two on an antimony-covered face, it was 0.30 eV off (root mean square), and 0.19 eV too low on average. The difference between two contacts on one crystal was 0.22 eV off, which is worse than the 0.17 eV of predicting none, though the difference between two semiconductors under one metal did beat that. These compounds, the ordered alloys and interface energies are unchecked. So these values are this method's, and aren't known to be a real contact's.", "properties": {}}, "notes": ["every interface is clean and at 0 K; the search lets the outer 3 to 4 Å of each crystal mix, which for a reactive metal can take up most or all of the contact, as that may be only 11 Å thick", "the search is short and can miss the lowest arrangement, and the barriers have no image lowering or band bending", "the k-mesh is shifted to leave out the zone's centre, so states at a band's very edge aren't sampled; a negative barrier means that the Fermi level lies in the band, and its size is rough", "VASP supplied the band edges' small steps from the k-mesh to the true extrema, and the spin–orbit shift", "the comparison with measurements above has no II–VI crystal; in a separate one, electron barriers on ZnS, ZnTe and CdTe were nearly 0.4 eV too low"], "caution": "Some of these results are doubtful; see the notes after them.", "electron_barrier_eV": 1.39, "hole_barrier_eV": 1.01, "hse06_band_gap_eV": 2.41, "interface_energy_J_per_m2": -0.02, "values_are": "means over the cells", "cells_without_a_result": 0, "barrier_standard_error_eV": 0.22, "barrier_standard_error_is": "from the difference between a cell's two interfaces", "chemical_potentials_against_the_elements_eV": {"Be": -0.47, "Te": -0.47, "Y": -1.08, "In": -0.36}, "cells": [{"contact_face": "(100)", "contact_strains_percent": [-3.0, -3.0], "area_angstrom2": 80.1, "formula": "Be40In35Te48Y16", "electron_barrier_eV": 1.55, "hole_barrier_eV": 0.86, "interface_energy_J_per_m2": -0.02, "rough_electron_barriers_at_the_semiconductors_upper_and_lower_faces_from_the_field_in_its_middle_eV": [1.9, 1.2], "k_mesh": [4, 4, 1], "largest_force_eV_per_angstrom": 0.079, "relaxation_settled": true, "thickest_mixed_layer_angstrom": 1.7, "contact_atoms": 51, "contact_atoms_over_3.6_angstrom_from_the_semiconductors": 30, "structure_from_the_learned_potential": {"lattice_angstrom": [[4.002, 8.005, 0.0], [-8.005, 4.002, 0.0], [0.064, -1.651, 42.345]], "species": ["In", "In", "In", "In", "In", "In", "In", "In", "In", "Y", "Te", "Y", "Y", "Y", "Te", "Te", "Te", "Te", "Te", "Be", "Be", "Be", "Be", "Be", "Te", "Te", "Te", "Te", "Te", "Be", "Be", "Be", "Be", "Be", "Te", "Te", "Te", "Te", "Te", "Be", "Be", "Be", "Be", "Be", "Te", "Te", "Te", "Te", "Te", "Be", "Be", "Be", "Be", "Be", "Te", "Te", "Te", "Te", "Te", "Be", "Be", "Be", "Be", "Be", "Te", "Te", "Te", "Te", "Te", "Be", "Be", "Be", "Be", "Be", "Te", "Te", "Te", "Te", "Te", "Be", "Be", "Be", "Be", "Be", "Te", "Te", "Te", "Te", "Te", "Be", "Be", "Be", "Be", "Be", "Te", "Te", "Te", "Te", "Te", "Y", "Y", "Y", "Te", "Te", "Y", "In", "In", "In", "In", "In", "In", "In", "In", "In", "In", "Y", "Y", "Y", "Y", "In", "In", "In", "In", "In", "In", "In", "In", "In", "In", "In", "In", "Y", "Y", "Y", "Y", "In", "In", "In", "In"], "cartesian_positions_angstrom": [[2.017, 4.713, -16.34], [1.008, 7.662, -16.008], [-3.089, 9.846, -15.998], [-1.084, 3.574, -16.016], [-2.081, 6.361, -15.894], [-5.144, 5.606, -15.852], [-3.957, 2.772, -15.791], [-0.181, 0.686, -15.613], [-1.034, 8.46, -14.004], [-4.067, 7.812, -13.743], [1.195, 4.832, -13.689], [-6.018, 3.667, -13.376], [-1.746, 4.259, -12.873], [1.96, 7.749, -12.787], [-0.055, 1.933, -11.535], [-3.816, 2.058, -11.499], [-3.907, 9.927, -11.432], [-4.025, 5.885, -11.441], [-0.103, 6.149, -11.06], [-6.067, 5.948, -9.994], [-1.915, 10.03, -9.955], [-1.905, 1.992, -9.892], [2.016, 5.971, -9.85], [-2.114, 6.048, -9.765], [-5.993, 3.996, -8.538], [-5.985, 7.942, -8.542], [2.022, 7.997, -8.484], [-2.036, 8.074, -8.473], [-1.997, 3.989, -8.471], [0.021, 3.998, -7.079], [-0.005, 8.004, -7.072], [-7.988, 4.0, -7.07], [-4.005, 3.994, -7.066], [-4.023, 8.02, -7.055], [-0.004, 10.001, -5.667], [-3.999, 6.002, -5.673], [-4.011, 10.013, -5.661], [0.011, 1.999, -5.672], [0.006, 5.999, -5.677], [2.001, 6.004, -4.245], [-2.001, 2.001, -4.245], [-2.001, 6.004, -4.245], [-2.001, 10.006, -4.245], [-6.004, 6.004, -4.245], [2.001, 8.005, -2.83], [-2.001, 4.002, -2.83], [-2.001, 8.005, -2.83], [-6.004, 4.002, -2.83], [-6.004, 8.005, -2.83], [-4.002, 8.005, -1.415], [0.0, 0.0, -1.415], [0.0, 4.002, -1.415], [0.0, 8.005, -1.415], [-4.002, 4.002, -1.415], [-4.002, 10.006, 0.0], [0.0, 2.001, 0.0], [0.0, 6.004, 0.0], [0.0, 10.006, 0.0], [-4.002, 6.004, 0.0], [-2.001, 6.004, 1.415], [-2.001, 10.006, 1.415], [-6.004, 6.004, 1.415], [2.001, 6.004, 1.415], [-2.001, 2.001, 1.415], [-2.001, 8.005, 2.83], [-6.004, 4.002, 2.83], [-6.004, 8.005, 2.83], [2.001, 8.005, 2.83], [-2.001, 4.002, 2.83], [0.0, 4.002, 4.245], [0.0, 8.005, 4.245], [-4.002, 4.002, 4.245], [-4.002, 8.005, 4.245], [4.002, 8.005, 4.245], [-0.002, 6.005, 5.67], [-0.004, 9.998, 5.664], [-4.003, 6.002, 5.635], [-3.999, 10.012, 5.663], [-0.003, 1.997, 5.67], [-5.985, 5.996, 7.062], [-2.025, 6.012, 7.063], [2.01, 6.0, 7.082], [-2.014, 1.999, 7.085], [-2.003, 10.007, 7.094], [-5.963, 7.989, 8.465], [-2.049, 4.013, 8.463], [-5.954, 4.012, 8.504], [-2.058, 7.994, 8.504], [2.0, 7.999, 8.527], [-0.005, 3.998, 9.747], [-0.082, 7.96, 9.909], [-7.929, 4.046, 9.914], [-4.039, 7.972, 10.005], [-3.974, 4.029, 10.002], [-0.056, 2.101, 11.268], [0.044, 5.897, 11.263], [-0.074, 9.927, 11.365], [-3.939, 10.078, 11.368], [-4.009, 5.999, 11.408], [1.989, 7.999, 12.576], [-2.001, 10.006, 13.799], [0.002, 4.006, 13.753], [-7.187, 4.81, 14.362], [-0.811, 7.192, 14.363], [-4.001, 6.005, 14.361], [-2.933, 3.026, 14.481], [-5.063, 8.987, 14.479], [-4.043, 10.976, 16.723], [0.06, 9.035, 16.717], [-1.065, 2.014, 16.753], [1.08, 5.995, 16.755], [-3.039, 8.079, 16.768], [-4.957, 3.932, 16.77], [-1.944, 4.978, 16.783], [-6.046, 7.027, 16.789], [-1.987, 10.002, 19.149], [2.007, 8.003, 19.15], [-3.993, 6.0, 19.134], [0.011, 4.0, 19.193], [-6.999, 5.002, 19.17], [-2.99, 3.018, 19.295], [-4.998, 8.98, 19.311], [-0.992, 7.006, 19.155], [-4.989, 4.009, 21.557], [-0.984, 1.995, 21.554], [-2.976, 7.982, 21.562], [0.977, 6.017, 21.55], [-3.967, 11.03, 21.523], [-0.021, 8.978, 21.566], [-5.984, 6.962, 21.588], [-1.994, 5.034, 21.563], [-2.001, 10.022, 23.904], [2.002, 8.002, 23.848], [-3.94, 5.968, 23.942], [-0.028, 4.023, 23.859], [-7.02, 4.949, 24.108], [-3.026, 2.965, 23.993], [-4.966, 9.06, 23.867], [-0.986, 7.037, 24.274]]}, "structure_relaxed_in_r2scan": {"lattice_angstrom": [[4.002, 8.005, 0.0], [-8.005, 4.002, 0.0], [0.105, -1.605, 42.451]], "species": ["In", "In", "In", "In", "In", "In", "In", "In", "In", "Y", "Te", "Y", "Y", "Y", "Te", "Te", "Te", "Te", "Te", "Be", "Be", "Be", "Be", "Be", "Te", "Te", "Te", "Te", "Te", "Be", "Be", "Be", "Be", "Be", "Te", "Te", "Te", "Te", "Te", "Be", "Be", "Be", "Be", "Be", "Te", "Te", "Te", "Te", "Te", "Be", "Be", "Be", "Be", "Be", "Te", "Te", "Te", "Te", "Te", "Be", "Be", "Be", "Be", "Be", "Te", "Te", "Te", "Te", "Te", "Be", "Be", "Be", "Be", "Be", "Te", "Te", "Te", "Te", "Te", "Be", "Be", "Be", "Be", "Be", "Te", "Te", "Te", "Te", "Te", "Be", "Be", "Be", "Be", "Be", "Te", "Te", "Te", "Te", "Te", "Y", "Y", "Y", "Te", "Te", "Y", "In", "In", "In", "In", "In", "In", "In", "In", "In", "In", "Y", "Y", "Y", "Y", "In", "In", "In", "In", "In", "In", "In", "In", "In", "In", "In", "In", "Y", "Y", "Y", "Y", "In", "In", "In", "In"], "cartesian_positions_angstrom": [[1.977, 4.681, -16.348], [0.95, 7.639, -16.097], [-3.085, 9.779, -16.109], [-1.137, 3.558, -16.003], [-2.048, 6.419, -15.967], [-5.14, 5.577, -15.857], [-4.006, 2.685, -15.931], [-0.245, 0.639, -15.594], [-1.041, 8.473, -14.036], [-4.036, 7.814, -13.759], [1.221, 4.807, -13.66], [-6.016, 3.552, -13.497], [-1.701, 4.213, -12.886], [1.919, 7.769, -12.804], [-0.076, 1.916, -11.462], [-3.784, 2.078, -11.424], [-3.923, 9.927, -11.424], [-3.984, 5.89, -11.421], [-0.116, 6.15, -11.044], [-6.041, 5.967, -10.009], [-1.928, 10.039, -9.968], [-1.913, 2.027, -9.848], [2.008, 5.982, -9.858], [-2.111, 6.072, -9.75], [-5.99, 4.009, -8.534], [-5.989, 7.96, -8.535], [2.02, 8.006, -8.461], [-2.035, 8.093, -8.453], [-1.991, 4.018, -8.428], [0.024, 4.01, -7.068], [-0.002, 8.009, -7.066], [-7.987, 4.002, -7.072], [-4.006, 4.004, -7.064], [-4.026, 8.029, -7.059], [-0.004, 10.009, -5.657], [-4.002, 6.013, -5.662], [-4.011, 10.017, -5.651], [0.012, 2.003, -5.664], [0.008, 6.008, -5.661], [2.001, 6.004, -4.245], [-2.001, 2.001, -4.245], [-2.001, 6.004, -4.245], [-2.001, 10.006, -4.245], [-6.004, 6.004, -4.245], [2.001, 8.005, -2.83], [-2.001, 4.002, -2.83], [-2.001, 8.005, -2.83], [-6.004, 4.002, -2.83], [-6.004, 8.005, -2.83], [-4.002, 8.005, -1.415], [0.0, 0.0, -1.415], [0.0, 4.002, -1.415], [0.0, 8.005, -1.415], [-4.002, 4.002, -1.415], [-4.002, 10.006, 0.0], [0.0, 2.001, 0.0], [0.0, 6.004, 0.0], [0.0, 10.006, 0.0], [-4.002, 6.004, 0.0], [-2.001, 6.004, 1.415], [-2.001, 10.006, 1.415], [-6.004, 6.004, 1.415], [2.001, 6.004, 1.415], [-2.001, 2.001, 1.415], [-2.001, 8.005, 2.83], [-6.004, 4.002, 2.83], [-6.004, 8.005, 2.83], [2.001, 8.005, 2.83], [-2.001, 4.002, 2.83], [0.0, 4.002, 4.245], [0.0, 8.005, 4.245], [-4.002, 4.002, 4.245], [-4.002, 8.005, 4.245], [4.002, 8.005, 4.245], [-0.002, 6.006, 5.657], [-0.007, 10.001, 5.654], [-4.003, 6.004, 5.624], [-3.996, 10.01, 5.654], [-0.0, 1.998, 5.657], [-5.98, 5.999, 7.054], [-2.027, 6.008, 7.055], [2.01, 6.0, 7.072], [-2.012, 2.002, 7.072], [-2.002, 10.005, 7.094], [-5.976, 7.99, 8.452], [-2.034, 4.016, 8.452], [-5.951, 4.022, 8.483], [-2.054, 7.985, 8.484], [2.0, 8.004, 8.488], [-0.003, 4.0, 9.761], [-0.072, 7.946, 9.87], [-7.933, 4.06, 9.867], [-4.044, 7.979, 9.981], [-3.965, 4.025, 9.983], [-0.09, 2.11, 11.273], [0.084, 5.893, 11.275], [-0.05, 9.898, 11.302], [-3.952, 10.111, 11.292], [-4.006, 6.003, 11.395], [2.003, 7.997, 12.666], [-2.007, 9.994, 13.673], [0.007, 4.0, 13.761], [-7.194, 4.74, 14.333], [-0.817, 7.245, 14.349], [-3.999, 6.001, 14.363], [-2.933, 3.018, 14.488], [-5.065, 8.977, 14.493], [-4.025, 10.999, 16.77], [0.049, 9.016, 16.759], [-1.078, 2.005, 16.765], [1.108, 5.991, 16.775], [-3.07, 8.079, 16.784], [-4.94, 3.92, 16.768], [-1.956, 4.976, 16.767], [-6.049, 7.022, 16.754], [-1.987, 10.005, 19.16], [2.003, 8.005, 19.182], [-3.999, 5.998, 19.137], [0.009, 3.996, 19.171], [-7.0, 4.995, 19.233], [-2.98, 3.017, 19.259], [-5.006, 8.984, 19.273], [-0.985, 7.004, 19.261], [-5.004, 4.016, 21.579], [-0.98, 2.001, 21.572], [-2.974, 7.981, 21.58], [0.986, 6.002, 21.561], [-3.987, 11.012, 21.531], [-0.006, 9.009, 21.582], [-5.998, 6.975, 21.584], [-1.998, 5.007, 21.574], [-2.005, 10.038, 23.933], [2.01, 8.01, 23.888], [-3.977, 5.973, 23.962], [-0.008, 4.007, 23.906], [-7.048, 4.933, 24.242], [-3.011, 2.988, 24.059], [-4.962, 9.06, 23.904], [-0.988, 7.024, 24.189]]}}, {"contact_face": "(110)", "contact_strains_percent": [6.2, 0.2], "area_angstrom2": 96.1, "formula": "Be48In34Te55Y18", "electron_barrier_eV": 1.24, "hole_barrier_eV": 1.17, "interface_energy_J_per_m2": -0.02, "rough_electron_barriers_at_the_semiconductors_upper_and_lower_faces_from_the_field_in_its_middle_eV": [0.97, 1.5], "k_mesh": [4, 2, 1], "largest_force_eV_per_angstrom": 0.066, "relaxation_settled": true, "thickest_mixed_layer_angstrom": 1.6, "contact_atoms": 52, "contact_atoms_over_3.6_angstrom_from_the_semiconductors": 39, "structure_from_the_learned_potential": {"lattice_angstrom": [[8.005, 0.0, 0.0], [0.0, 12.007, 0.0], [-0.48, -3.632, 39.706]], "species": ["In", "In", "Y", "In", "Y", "Y", "In", "In", "In", "In", "In", "In", "Te", "Y", "Y", "In", "Y", "Y", "Te", "Te", "Te", "Te", "Te", "Te", "Be", "Be", "Be", "Be", "Be", "Be", "Te", "Te", "Te", "Te", "Te", "Te", "Be", "Be", "Be", "Be", "Be", "Be", "Te", "Te", "Te", "Te", "Te", "Te", "Be", "Be", "Be", "Be", "Be", "Be", "Te", "Te", "Te", "Te", "Te", "Te", "Be", "Be", "Be", "Be", "Be", "Be", "Te", "Te", "Te", "Te", "Te", "Te", "Be", "Be", "Be", "Be", "Be", "Be", "Te", "Te", "Te", "Te", "Te", "Te", "Be", "Be", "Be", "Be", "Be", "Be", "Te", "Te", "Te", "Te", "Te", "Te", "Be", "Be", "Be", "Be", "Be", "Be", "Te", "Te", "Te", "Te", "Te", "Te", "Be", "Be", "Be", "Be", "Be", "Be", "Te", "Te", "Te", "Te", "Te", "Te", "Y", "Y", "Y", "Y", "Y", "In", "In", "In", "In", "In", "In", "Y", "Y", "Y", "In", "In", "In", "In", "In", "In", "In", "In", "In", "In", "In", "In", "Y", "Y", "Y", "In", "In", "In", "In", "In", "In"], "cartesian_positions_angstrom": [[3.303, 11.46, -16.841], [0.285, 3.781, -16.799], [5.709, 1.698, -16.984], [5.801, 7.635, -16.68], [0.57, 9.581, -16.816], [3.041, 5.623, -16.613], [2.714, 2.417, -15.579], [5.817, 4.929, -15.157], [0.597, 0.232, -15.063], [3.308, 8.751, -15.181], [6.004, 10.493, -15.205], [0.378, 6.74, -15.089], [6.094, 1.477, -14.077], [0.278, 3.651, -13.597], [3.511, 11.92, -13.623], [3.482, 4.26, -13.387], [5.941, 7.975, -13.159], [1.904, 7.952, -12.552], [7.94, 10.054, -11.578], [7.962, 5.884, -11.384], [4.003, 9.991, -11.35], [3.941, 2.023, -11.339], [4.052, 6.139, -11.269], [0.117, 1.879, -11.221], [6.037, 1.996, -10.02], [1.899, 10.007, -9.947], [6.081, 9.981, -9.934], [1.954, 6.009, -9.843], [2.027, 2.036, -9.851], [6.064, 6.004, -9.807], [6.003, 11.998, -8.541], [2.013, 11.985, -8.5], [6.008, 3.97, -8.503], [1.962, 8.028, -8.498], [6.027, 8.021, -8.48], [2.021, 4.027, -8.452], [8.0, 12.004, -7.101], [4.017, 11.975, -7.093], [4.0, 8.012, -7.078], [8.001, 4.006, -7.071], [4.025, 4.017, -7.06], [7.995, 8.017, -7.031], [4.006, 1.99, -5.677], [4.008, 6.015, -5.662], [4.005, 9.996, -5.664], [0.001, 1.993, -5.672], [-0.003, 6.003, -5.656], [-0.002, 10.022, -5.658], [6.004, 10.006, -4.245], [6.004, 2.001, -4.245], [6.004, 6.004, -4.245], [2.001, 10.006, -4.245], [2.001, 2.001, -4.245], [2.001, 6.004, -4.245], [6.004, 12.007, -2.83], [6.004, 4.002, -2.83], [6.004, 8.005, -2.83], [2.001, 12.007, -2.83], [2.001, 4.002, -2.83], [2.001, 8.005, -2.83], [0.0, 8.005, -1.415], [0.0, 0.0, -1.415], [0.0, 4.002, -1.415], [4.002, 8.005, -1.415], [4.002, 0.0, -1.415], [4.002, 4.002, -1.415], [0.0, 10.006, 0.0], [0.0, 2.001, 0.0], [0.0, 6.004, 0.0], [4.002, 10.006, 0.0], [4.002, 2.001, 0.0], [4.002, 6.004, 0.0], [2.001, 6.004, 1.415], [2.001, 10.006, 1.415], [2.001, 2.001, 1.415], [6.004, 6.004, 1.415], [6.004, 10.006, 1.415], [6.004, 2.001, 1.415], [2.001, 8.005, 2.83], [2.001, 12.007, 2.83], [2.001, 4.002, 2.83], [6.004, 8.005, 2.83], [6.004, 12.007, 2.83], [6.004, 4.002, 2.83], [4.002, 4.002, 4.245], [4.002, 8.005, 4.245], [4.002, 0.0, 4.245], [8.005, 4.002, 4.245], [8.005, 8.005, 4.245], [8.005, 0.0, 4.245], [4.001, 6.002, 5.648], [4.005, 10.004, 5.673], [3.997, 2.0, 5.674], [-0.001, 6.002, 5.659], [0.003, 10.012, 5.689], [7.999, 1.993, 5.688], [5.995, 6.006, 7.035], [2.006, 5.997, 7.036], [5.997, 10.014, 7.081], [2.002, 1.994, 7.08], [2.013, 10.034, 7.082], [5.988, 1.974, 7.083], [5.945, 4.023, 8.455], [2.053, 7.982, 8.453], [1.974, 4.018, 8.49], [6.023, 7.984, 8.488], [2.041, 0.024, 8.544], [5.965, 11.982, 8.545], [0.063, 7.984, 9.798], [7.931, 4.012, 9.804], [0.002, 12.001, 9.845], [3.976, 3.954, 9.895], [4.02, 8.06, 9.893], [4.002, 0.008, 10.034], [7.752, 2.038, 11.253], [0.257, 9.95, 11.25], [3.988, 6.007, 11.381], [8.0, 5.997, 11.444], [3.954, 2.058, 11.468], [4.051, 9.962, 11.458], [6.183, 8.164, 12.529], [1.797, 3.824, 12.552], [2.279, 8.005, 13.228], [5.694, 4.042, 13.237], [7.919, 11.99, 13.514], [2.641, 11.086, 14.839], [5.26, 1.013, 14.877], [8.054, 2.979, 15.047], [7.894, 9.008, 15.042], [2.793, 5.08, 15.091], [5.192, 6.962, 15.1], [7.999, 6.0, 16.469], [5.296, 10.074, 16.462], [2.655, 2.021, 16.542], [2.618, 8.112, 16.463], [5.346, 3.934, 16.481], [7.975, 0.042, 16.606], [2.602, 11.02, 18.04], [5.317, 7.009, 18.118], [8.002, 3.038, 18.156], [5.288, 1.023, 18.119], [7.969, 9.009, 18.132], [2.683, 5.05, 18.127], [2.609, 2.064, 19.764], [5.319, 9.972, 19.606], [8.015, 6.037, 19.679], [7.902, 0.031, 19.758], [2.65, 8.008, 19.698], [5.358, 4.026, 19.722], [8.055, 9.052, 21.442], [2.731, 4.948, 21.355], [5.221, 1.113, 21.362], [2.636, 11.118, 21.128], [5.395, 7.005, 21.319], [7.961, 3.005, 21.413]]}, "structure_relaxed_in_r2scan": {"lattice_angstrom": [[8.005, 0.0, 0.0], [0.0, 12.007, 0.0], [-0.474, -3.635, 39.796]], "species": ["In", "In", "Y", "In", "Y", "Y", "In", "In", "In", "In", "In", "In", "Te", "Y", "Y", "In", "Y", "Y", "Te", "Te", "Te", "Te", "Te", "Te", "Be", "Be", "Be", "Be", "Be", "Be", "Te", "Te", "Te", "Te", "Te", "Te", "Be", "Be", "Be", "Be", "Be", "Be", "Te", "Te", "Te", "Te", "Te", "Te", "Be", "Be", "Be", "Be", "Be", "Be", "Te", "Te", "Te", "Te", "Te", "Te", "Be", "Be", "Be", "Be", "Be", "Be", "Te", "Te", "Te", "Te", "Te", "Te", "Be", "Be", "Be", "Be", "Be", "Be", "Te", "Te", "Te", "Te", "Te", "Te", "Be", "Be", "Be", "Be", "Be", "Be", "Te", "Te", "Te", "Te", "Te", "Te", "Be", "Be", "Be", "Be", "Be", "Be", "Te", "Te", "Te", "Te", "Te", "Te", "Be", "Be", "Be", "Be", "Be", "Be", "Te", "Te", "Te", "Te", "Te", "Te", "Y", "Y", "Y", "Y", "Y", "In", "In", "In", "In", "In", "In", "Y", "Y", "Y", "In", "In", "In", "In", "In", "In", "In", "In", "In", "In", "In", "In", "Y", "Y", "Y", "In", "In", "In", "In", "In", "In"], "cartesian_positions_angstrom": [[3.266, 11.457, -16.834], [0.303, 3.814, -16.821], [5.656, 1.732, -16.999], [5.795, 7.649, -16.725], [0.541, 9.583, -16.868], [3.092, 5.598, -16.737], [2.623, 2.387, -15.592], [5.858, 4.964, -15.193], [0.599, 0.127, -14.955], [3.287, 8.744, -15.211], [5.959, 10.457, -15.274], [0.446, 6.729, -15.129], [6.133, 1.52, -14.104], [0.286, 3.692, -13.588], [3.581, 11.979, -13.633], [3.498, 4.311, -13.486], [5.967, 7.902, -13.288], [1.893, 7.924, -12.553], [7.936, 10.034, -11.543], [7.965, 5.886, -11.358], [3.976, 9.982, -11.359], [3.957, 2.05, -11.323], [4.054, 6.116, -11.266], [0.095, 1.907, -11.189], [6.027, 2.001, -9.988], [1.902, 10.009, -9.949], [6.05, 9.988, -9.944], [1.964, 6.001, -9.846], [2.03, 2.031, -9.856], [6.053, 5.995, -9.806], [5.998, 11.993, -8.525], [2.005, 11.984, -8.491], [5.998, 3.979, -8.472], [1.969, 8.025, -8.481], [6.016, 8.021, -8.478], [2.025, 4.024, -8.439], [7.998, 12.002, -7.104], [4.01, 11.972, -7.098], [4.0, 8.01, -7.077], [8.003, 4.008, -7.073], [4.018, 4.016, -7.05], [7.996, 8.016, -7.043], [4.003, 1.986, -5.664], [4.006, 6.017, -5.647], [4.004, 9.999, -5.65], [0.0, 1.997, -5.662], [-0.003, 6.006, -5.648], [-0.002, 10.017, -5.648], [6.004, 10.006, -4.245], [6.004, 2.001, -4.245], [6.004, 6.004, -4.245], [2.001, 10.006, -4.245], [2.001, 2.001, -4.245], [2.001, 6.004, -4.245], [6.004, 12.007, -2.83], [6.004, 4.002, -2.83], [6.004, 8.005, -2.83], [2.001, 12.007, -2.83], [2.001, 4.002, -2.83], [2.001, 8.005, -2.83], [0.0, 8.005, -1.415], [0.0, 0.0, -1.415], [0.0, 4.002, -1.415], [4.002, 8.005, -1.415], [4.002, 0.0, -1.415], [4.002, 4.002, -1.415], [0.0, 10.006, 0.0], [0.0, 2.001, 0.0], [0.0, 6.004, 0.0], [4.002, 10.006, 0.0], [4.002, 2.001, 0.0], [4.002, 6.004, 0.0], [2.001, 6.004, 1.415], [2.001, 10.006, 1.415], [2.001, 2.001, 1.415], [6.004, 6.004, 1.415], [6.004, 10.006, 1.415], [6.004, 2.001, 1.415], [2.001, 8.005, 2.83], [2.001, 12.007, 2.83], [2.001, 4.002, 2.83], [6.004, 8.005, 2.83], [6.004, 12.007, 2.83], [6.004, 4.002, 2.83], [4.002, 4.002, 4.245], [4.002, 8.005, 4.245], [4.002, 0.0, 4.245], [8.005, 4.002, 4.245], [8.005, 8.005, 4.245], [8.005, 0.0, 4.245], [4.0, 6.003, 5.641], [4.005, 10.005, 5.655], [3.998, 2.001, 5.656], [-0.002, 6.004, 5.644], [0.006, 10.013, 5.668], [7.996, 1.994, 5.668], [5.999, 6.005, 7.043], [2.0, 6.001, 7.043], [5.999, 10.014, 7.073], [2.002, 1.993, 7.072], [2.015, 10.024, 7.08], [5.987, 1.982, 7.082], [5.946, 4.02, 8.453], [2.047, 7.986, 8.453], [1.963, 4.015, 8.46], [6.031, 7.992, 8.459], [2.044, 0.016, 8.507], [5.963, 11.991, 8.51], [0.061, 7.992, 9.823], [7.929, 4.009, 9.823], [0.004, 12.004, 9.819], [3.958, 3.973, 9.887], [4.034, 8.043, 9.886], [4.001, 0.006, 10.031], [7.772, 2.004, 11.233], [0.235, 9.99, 11.238], [3.988, 6.008, 11.366], [7.993, 5.998, 11.408], [3.939, 2.082, 11.42], [4.061, 9.94, 11.414], [6.204, 8.175, 12.551], [1.781, 3.832, 12.56], [2.343, 8.027, 13.325], [5.646, 4.021, 13.324], [7.937, 12.002, 13.567], [2.623, 11.074, 14.87], [5.294, 1.002, 14.886], [8.066, 2.997, 15.035], [7.89, 9.014, 15.034], [2.79, 5.075, 15.079], [5.184, 6.963, 15.082], [7.986, 6.004, 16.49], [5.294, 10.071, 16.464], [2.662, 2.01, 16.538], [2.611, 8.117, 16.504], [5.349, 3.92, 16.508], [7.971, 0.042, 16.656], [2.624, 11.022, 18.081], [5.297, 6.986, 18.12], [8.026, 3.041, 18.171], [5.307, 1.041, 18.127], [7.948, 9.004, 18.15], [2.671, 5.041, 18.13], [2.618, 2.085, 19.779], [5.325, 9.957, 19.646], [7.999, 6.044, 19.714], [7.92, 0.032, 19.8], [2.64, 7.996, 19.764], [5.349, 4.025, 19.765], [8.05, 9.058, 21.543], [2.745, 4.969, 21.416], [5.239, 1.073, 21.359], [2.622, 11.102, 21.193], [5.394, 7.021, 21.349], [7.955, 3.0, 21.452]]}}], "notes_on_the_results": {"notes": ["in cells 1 and 2 the two interfaces together are rich in the semiconductor's anions, as the search could choose among a face's endings and add atoms; a real contact with fewer to draw on could have another barrier", "the chemical potentials given are in the middle of the range that the two crystals allow; the search could add or remove atoms at those, as if from a reservoir, and the interface energy includes what that gained; had the two crystals been their only source, with pure elements left over, the same cells would give about 0.8 J/m², or less if those elements reacted in turn", "in all of its cells the two crystals have mixed, so the interface isn't abrupt: the barrier there is that of the mixed layer found, and not of the contact's own crystal and face, and the interface energy includes the heat of that reaction, as far as this thin cell and short search let it go"]}, "run_times": ["structure search with the learned potential PET-MAD, 2 runs (139 to 155 atoms): 704 to 808 s each on 16 vCPUs (AMD EPYC).", "r²SCAN relaxation in our DFT code, 2 runs (139 to 155 atoms): 123 to 144 s each on 16 vCPUs (AMD EPYC).", "r²SCAN single point in our DFT code (139 atoms): 614 s on 60 vCPUs (AMD EPYC).", "r²SCAN single point in our DFT code (155 atoms): 126 s on 16 vCPUs (AMD EPYC)."]}